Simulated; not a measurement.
{"formula": "Zr2Co2Ga", "space_group": "C2/c", "property": "Bader charges", "method": {"name": "r²SCAN, with Bader's analysis of the density", "program": "our DFT code", "known_error": "In our tests on over 100 crystals, our DFT code's and VASP's mean charges of an element differed by 0.01 e in the median, and by about 0.3 e at most, in perchlorates, where our DFT code's match a calculation with all the electrons."}, "notes": ["A Bader charge is not an oxidation state: in a salt it's usually smaller, and in an alloy it also counts how the atoms share the space.", "Our own script averages the atoms' charges, and gives any maximum of the density on a bond between two like atoms of a non-metal or metalloid to those atoms.", "Electrons between the atoms, as in an electride, count as an atom's unless the density has a maximum there.", "The remaining notes are on the crystal's structure and ground state.", "r²SCAN puts the magnetic metals Cr, Fe and Co too low in energy beside many of their compounds, so one that has been made can seem unstable, most of all where that element is among its competing phases.", "r²SCAN can give a metal moments that are too large, or that the real one lacks, and can choose the wrong order."], "structure": {"cell": {"a": 8.872, "b": 5.014, "c": 7.438, "beta": 105.16}, "sites": [["Zr", "8f", 0.1453, 0.1609, 0.1447], ["Co", "8f", 0.1421, 0.354, 0.5057], ["Ga", "4e", 0, 0.6607, 0.25]], "relaxed_in": "r²SCAN", "starting_structure": "a calculated one from the Alexandria database"}, "values": {"mean_charges_e": {"Zr": 1.42, "Co": -1.13, "Ga": -0.58}, "mean_basin_volumes_Å3": {"Zr": 14.7, "Co": 16.5, "Ga": 17.3}}, "ground_state": {"method": "r²SCAN", "program": "our DFT code", "energy_above_hull_meV_per_atom": 54, "magnetic_order": "antiferromagnetic"}, "run_times": {"this_property": ["Our DFT code, r²SCAN single point with Bader charges (10 atoms, 576 k-points, spin-polarised): 95 s on 16 vCPUs (AMD EPYC)."]}}